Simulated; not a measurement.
{"formula": "C10H10N4PtS4", "space_group": "P-1", "property": "Bader charges", "method": {"name": "r²SCAN+rVV10, with Bader's analysis of the density", "program": "our DFT code", "known_error": "In our tests on over 100 crystals, our DFT code's and VASP's mean charges of an element differed by 0.01 e in the median, and by about 0.3 e at most, in perchlorates, where our DFT code's match a calculation with all the electrons."}, "notes": ["Sites are numbered by element in the order of the structure's list, and are given only where an element's atoms differ by 0.05 e or more.", "A Bader charge is not an oxidation state: in a salt it's usually smaller, and in an alloy it also counts how the atoms share the space.", "Our own script averages the atoms' charges, and gives any maximum of the density on a bond between two like atoms of a non-metal or metalloid to those atoms.", "The values leave out spin–orbit coupling."], "caution": "The crystal's structure or ground state is in some doubt; see the notes after the results.", "structure": {"cell": {"a": 6.627, "b": 8.351, "c": 13.46, "alpha": 100.99, "beta": 104.11, "gamma": 96.26}, "sites": [["Pt", "1a", 0, 0, 0], ["Pt", "1d", 0.5, 0, 0], ["C", "2i", 0.0454, 0.5931, 0.2006], ["C", "2i", 0.0887, 0.3086, 0.1916], ["C", "2i", 0.094, 0.4753, 0.3601], ["C", "2i", 0.1128, 0.1686, 0.2427], ["C", "2i", 0.2033, 0.061, 0.4002], ["C", "2i", 0.2344, 0.3662, 0.4098], ["C", "2i", 0.3211, 0.8819, 0.6456], ["C", "2i", 0.3832, 0.9565, 0.7536], ["C", "2i", 0.4082, 0.2318, 0.7186], ["C", "2i", 0.4244, 0.1265, 0.7896], ["N", "2i", 0.0933, 0.4571, 0.25], ["N", "2i", 0.1735, 0.1963, 0.347], ["N", "2i", 0.2686, 0.8152, 0.5571], ["N", "2i", 0.3967, 0.3216, 0.6619], ["H", "2i", 0.0687, 0.5559, 0.6358], ["H", "2i", 0.0542, 0.7012, 0.2617], ["H", "2i", 0.0511, 0.9876, 0.3927], ["H", "2i", 0.1133, 0.4374, 0.854], ["H", "2i", 0.1584, 0.6192, 0.1563], ["H", "2i", 0.1541, 0.6037, 0.4008], ["H", "2i", 0.2205, 0.3659, 0.4887], ["H", "2i", 0.282, 0.1126, 0.4828], ["H", "2i", 0.2994, -0.02, 0.366], ["H", "2i", 0.3997, 0.4092, 0.4148], ["S", "2i", 0.0574, 0.2819, 0.0606], ["S", "2i", 0.0681, 0.974, 0.1695], ["S", "2i", 0.404, 0.822, 0.8375], ["S", "2i", 0.5025, 0.2221, 0.9217]], "relaxed_in": "r²SCAN+rVV10", "starting_structure": "a measured one from the Crystallography Open Database"}, "values": {"mean_charges_e": {"Pt": 0.32, "C": 0.37, "N": -1.28, "H": 0.08, "S": 0.09}, "charges_of_unlike_sites_e": {"C1": 0.31, "C2": 0.33, "C3": 0.34, "C4": 0.3, "C5": 0.32, "C6": 0.34, "C7": 0.89, "C8": -0.04, "C9": 0.91, "C10": -0.04, "H1": 0.06, "H2": 0.06, "H3": 0.06, "H4": 0.08, "H5": 0.08, "H6": 0.11, "H7": 0.1, "H8": 0.09, "H9": 0.06, "H10": 0.07, "S1": 0.19, "S2": 0.2, "S3": -0.03, "S4": -0.01}, "mean_basin_volumes_Å3": {"Pt": 19.1, "C": 8.8, "N": 17.5, "H": 6.6, "S": 24.8}}, "ground_state": {"method": "r²SCAN+rVV10", "program": "our DFT code", "energy_above_hull_meV_per_atom": 247, "magnetic_order": "none"}, "notes_on_the_results": {"notes": ["The basins leave out 2% of the cell, where the density is under 0.001 electrons per bohr³.", "The remaining notes are on the crystal's structure and ground state.", "In r²SCAN+rVV10, a gap as narrow as this crystal's is often half the real one, or less."]}, "run_times": {"this_property": ["Our DFT code, r²SCAN+rVV10 single point with Bader charges (58 atoms, 72 k-points): 38 s on 16 vCPUs (AMD EPYC)."]}}